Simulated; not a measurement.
{"formula": "Mg2Rh2P", "space_group": "P4/mbm", "property": "optical response and colour of a metal", "method": {"name": "r²SCAN", "program": "dft", "known_error": "In our tests on 21 metals, its reflectance near 633 nm missed the measured one by 4 percentage points in the median, but by 19 to 28 in copper, TiN and AuAl₂, and in an earlier test by 38 in VN."}, "notes": ["The spectrum is that of independent particles, without local fields or spin–orbit coupling. The free electrons' damping isn't calculated, but taken as 0.1 eV. The transitions between bands are smeared by 0.1 eV, and their lifetimes, which would smooth peaks and dips, are left out.", "A reflectance is a flat surface's at normal incidence, and the colour is that of its mirror reflection in daylight. They and ε are means over polarisations. The film is free-standing and has that mean ε, and the sunlight is AM1.5G. The sphere is far smaller than the wavelength, and a value for a range is a mean over photon energy. The dip is the lowest clear local minimum from 390 to 750 nm, and its place is only rough.", "The lowest plasmon is taken as the first energy at which ε₁ rises through zero with an ε₂ under 2, or under 5 if that zero is sharp. The strongest peak of energy loss can lie far higher. Over 8 eV ε₁ often grazes zero, so the plasmon can be many eV wide, and another zero could have counted. Its energy hasn't been tested against measurement."], "structure": {"cell": {"a": 6.053, "c": 4.291}, "sites": [["Mg", "4g", 0.1625, 0.6625, 0], ["Rh", "4h", 0.3412, 0.8412, 0.5], ["P", "2b", 0, 0, 0.5]], "relaxed_in": "r²SCAN", "starting_structure": "a calculated one from the Alexandria database"}, "values": {"unscreened_plasma_energy_of_free_electrons_eV": 4.48, "least_unscreened_plasma_energy_over_polarisations_eV": 3.86, "polarisation_of_plasmon_and_onset": "along c", "lowest_plasmon_eV": 13.74, "interband_onset_eV": null, "reflectance_percent": {"450 nm": 43, "550 nm": 48, "633 nm": 49, "650 nm": 47}, "permittivity_at_633_nm": {"ε1": 8.9, "ε2": 15}, "dip_in_reflectance": {"wavelength_nm": 460, "reflectance_percent": 43}, "interband_ε2": {"0.5 eV": 36, "0.75 eV": 25, "1 eV": 20, "1.25 eV": 14, "1.5 eV": 9.8, "2 eV": 16, "3 eV": 15, "5 eV": 6.8}, "colour_CIELAB": {"L*": 75, "a*": 1, "b*": 4, "C*": 4}, "sunlight_absorbed_by_an_opaque_piece_percent": 46, "daylight_through_a_10_nm_film_percent": 27, "width_of_hyperbolic_range_eV": 0.0, "absorption_of_a_small_sphere_in_water_um2_per_um3": {"400 to 700 nm": 17, "700 to 1350 nm": 8.1}, "mean_interband_ε2_from_800_to_2500_nm": 20}, "ground_state": {"method": "r²SCAN", "program": "dft", "energy_above_hull_meV_per_atom": 67, "magnetic_order": "none"}, "notes_on_the_results": {"notes": ["The free electrons' plasma energy is 4.48 eV (3.9 across c and 5.5 along c). The plasmon is given for light polarised along c, where the crystal conducts best. That polarisation's ε₁ first rises through zero at 2.37 eV, but with an ε₂ of 5.5 that is too damped to count as a plasmon. The lowest zero that is sharp, or has little loss, is the plasmon at 13.74 eV.", "Up to 8 eV, the mean ε₂ of the transitions between bands has local peaks of 17 at 2.2 eV and 6.8 at 7.6 eV. For light polarised along c, the ε₂ of the transitions between bands is already over 1 at 0.3 eV, the lowest energy that is looked at, so no onset is given. A clear window, in which it stays under 1 just above the plasmon, is looked for only where the plasmon lies under 5 eV.", "At 633 nm, by axis, ε is 15 + 18i across c and −3.7 + 7.7i along c. Depending on the polarisation, it reflects 47% across c and 51% along c, a contrast of 3 points by the unrounded values.", "The absorption of a small sphere of it in water has no strong, clear peak between 0.5 and 5 eV, but rises to 58 μm² per μm³ by 5 eV. The sphere's plasmon needs ε₁ near −3.5 and a small ε₂.", "From 5.26 eV to 7.59 eV, ε₁ is negative for one polarisation and positive for another, and that is the widest of several such stretches. But to count as hyperbolic it has to be larger in size than ε₂ in both, and no such range is 0.05 eV wide. Within that stretch it comes nearest at 6.36 eV, where ε is −1.8 + 5.3i across c and 1.3 + 3.0i along c."]}, "run_times": {"this_property": ["r²SCAN single point with independent-particle optics (10 atoms, 350 k-points, 175-point k-mesh for the optics, 129 bands, k·p interpolation between the k-points): 55 s on 4 vCPUs (AMD EPYC)."]}}